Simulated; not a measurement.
{"material": "amorphous SiO₂/largely crystalline HfO₂ with an oxide layer of 50% La and 50% Na", "family": "dipole layers between amorphous silica and largely crystalline hafnia", "design": {"dopant": "Na", "codopant": "La", "share": 50}, "added_cations_1e14_per_cm2": {"La": 3.63, "Na": 3.63}, "method": "Learned potentials made this structure. NEP89 quenched the two films, and PET-MAD relaxed them, and then, with every mass set to 25 u, melted the middle of the stack at 5000 K, held it at 3200 K for 4.5 ps, cooled it to 1400 K in 9 ps and then to 100 K, and relaxed it. r²SCAN at 500 eV (PAW, Γ point, dipole correction) then relaxed it for up to 12 steps, towards 0.12 eV/Å. Atoms tagged 0 stayed where the potentials put them, and those tagged 2 moved as one body. The undoped stacks' and crystalline oxides' values were calculated beforehand in the DFT code, with the same PAW files. A threshold shift is the vacuum step of a blank, which is the same stack with a layer of HfO₂, less this stack's.", "check_against_measurements": "This method missed its check: for six elements, differences between mean shifts were 0.32 V off, where 0.25 was allowed and predicting no change gives 0.44. That supports a large change's direction, and not its size. The other quantities are unchecked. No measured shift was compared for Na.", "limits": "There is no silicon channel, gate metal or fixed charge, and the layer was put at the interface by hand. The potentials have no explicit long-range electrostatics. PET-MAD's energies favour large dipoles more than r²SCAN's do, so it probably exaggerates differences between layers. The slab's free faces can set its gap. The melt's height is fixed by an assumed volume for each oxide, which the added thickness mostly repeats.", "note": "This is one small glass. Its step scatters from glass to glass by 0.6 to 1.2 V, depending on the layer, so only the mean of many is a prediction. A state's shares are as the DFT code divides it among the atoms, and another division would give other shares.", "zero_of_the_shifts": "The blank only adds HfO₂ to HfO₂, which should shift nothing, yet its vacuum step lies 0.26 ± 0.05 V from that of the stack with no layer, for an unknown cause. So the zero of these shifts is unsure by about that much, and those from the blank were mostly more negative than the measured ones.", "threshold_shift_of_all_cells_V": {"mean": -1.167, "standard_error": 0.083, "cells": 125, "mean_from_the_stack_with_no_layer": -0.897}, "r2SCAN": {"vacuum_step_hafnia_less_silica_eV": 0.046, "slab_gap_eV": 3.743, "highest_filled_state_shares": {"O": 0.95, "Si": 0.0, "Hf": 0.05, "La": 0.0, "Na": 0.0}, "lowest_empty_state_shares": {"O": 0.62, "Si": 0.28, "Hf": 0.01, "La": 0.04, "Na": 0.06}, "threshold_shift_V": -1.415, "largest_force_left_eV_per_angstrom": 0.103, "dopants": {"La": {"effective_coordination_number": 4.37, "oxygen_bond_angstrom": 2.363, "share_of_its_oxygens_on_Si": 0.47, "share_of_its_oxygens_on_Hf": 0.47}, "Na": {"effective_coordination_number": 3.53, "oxygen_bond_angstrom": 2.325, "share_of_its_oxygens_on_Si": 0.5, "share_of_its_oxygens_on_Hf": 0.5}}, "Si_O_Si_bridges": 44, "oxygens_on_one_Si": 7, "O_O_bonds": 0}, "structure_from_the_learned_potentials": {"cell_angstrom": [10.5, 10.5, 29.0], "elements": "O O Si O O O O Si Si O O Si O O O Si O O Si Si Si O O Si O O O Si O O Si Si O O O O O Si Si O O O Si Si O O Si O O Si O O O O O O O O O Si O Si Si O O O O Si Si O O Si Hf O O O Hf Hf O O O Hf O Hf O Hf Hf O O Hf Hf O O O O Hf O O O O Hf Hf O Hf Hf O O O O O O O O O Hf Hf Hf Hf O O O O O Hf O O Hf O O O O Hf O O O Hf Hf O O O Hf O O O La O O La Na Na La O O La O O Na O Na O", "tags": "1000101110101100011011011111001100111011010100010001010111100101000010001122121211112122222221222112121221121122111212221221111111121222112212211111111111111111", "positions_angstrom": [[9.054, 2.456, 10.68], [0.514, 7.755, 8.129], [7.578, 5.099, 6.167], [5.448, 2.96, 7.521], [5.884, 7.977, 12.629], [6.96, 9.418, 5.95], [7.783, 8.267, 10.57], [8.241, 3.25, 11.887], [3.353, 0.107, 9.623], [1.35, 4.02, 5.583], [9.651, 0.384, 14.167], [0.034, 3.964, 6.567], [9.954, 0.16, 11.391], [0.956, 9.39, 12.905], [3.249, 5.728, 5.813], [6.077, 6.374, 8.421], [7.47, 6.648, 5.593], [9.497, 6.279, 9.574], [8.988, 0.876, 10.307], [3.808, 7.034, 6.577], [5.466, 3.338, 11.068], [7.825, 2.316, 13.07], [5.039, 7.69, 5.748], [2.298, 10.346, 12.536], [2.13, 4.524, 12.243], [7.551, 0.194, 10.61], [5.74, 1.834, 10.51], [8.139, 6.696, 10.285], [6.71, 7.757, 7.854], [0.316, 5.029, 7.758], [6.147, 0.452, 9.836], [9.902, 10.005, 12.892], [4.504, 6.445, 7.951], [2.979, 3.756, 7.654], [9.436, 4.321, 12.328], [2.45, 0.266, 10.955], [0.509, 6.547, 12.227], [4.164, 3.02, 8.478], [9.672, 5.837, 12.858], [8.516, 8.99, 12.992], [4.05, 3.232, 5.33], [1.656, 6.01, 9.92], [5.555, 2.891, 5.915], [7.448, 8.114, 12.162], [9.461, 0.794, 8.761], [3.743, 1.508, 8.886], [9.966, 0.881, 7.231], [4.833, 9.97, 9.99], [0.534, 10.145, 6.919], [2.902, 4.169, 6.063], [2.411, 9.718, 8.658], [6.627, 6.194, 9.928], [6.595, 4.036, 5.403], [6.978, 4.002, 11.194], [0.008, 2.388, 6.955], [3.623, 9.438, 12.903], [8.259, 6.534, 12.047], [4.725, 3.383, 12.452], [3.223, 7.02, 11.828], [0.559, 6.25, 8.769], [9.084, 4.483, 6.001], [4.128, 7.865, 12.918], [1.488, 8.949, 7.573], [4.573, 3.916, 9.787], [8.576, 0.774, 6.421], [6.12, 1.372, 5.74], [6.996, 5.216, 7.702], [7.029, 0.372, 6.676], [1.955, 5.944, 11.579], [2.605, 8.134, 6.687], [6.599, 0.377, 8.3], [6.583, 7.89, 6.229], [2.111, 2.08, 18.052], [3.053, 9.009, 20.017], [6.589, 5.573, 23.662], [1.67, 0.325, 21.856], [4.514, 3.827, 19.564], [2.781, 9.072, 22.138], [5.682, 2.122, 19.828], [9.447, 3.824, 21.657], [3.205, 3.894, 18.026], [1.809, 5.51, 18.235], [6.31, 9.227, 16.015], [9.632, 3.995, 19.542], [4.147, 2.075, 23.626], [1.771, 9.051, 18.324], [0.195, 0.322, 23.243], [4.2, 0.326, 21.662], [9.396, 2.075, 23.617], [2.784, 2.075, 22.147], [8.031, 5.572, 22.134], [9.394, 5.578, 23.613], [6.591, 9.068, 23.662], [3.091, 2.062, 19.954], [1.338, 2.073, 23.67], [5.446, 0.32, 23.247], [4.198, 3.822, 21.663], [0.651, 0.59, 18.325], [0.497, 7.391, 17.796], [6.916, 3.821, 21.855], [4.381, 7.311, 19.507], [5.444, 7.32, 23.24], [2.989, 7.287, 18.037], [5.445, 3.821, 23.248], [8.033, 2.072, 22.14], [8.293, 5.649, 20.053], [3.063, 5.564, 19.999], [1.667, 3.823, 21.857], [5.953, 3.895, 17.997], [5.56, 9.078, 19.471], [9.445, 7.322, 21.651], [6.917, 0.322, 21.853], [0.306, 5.658, 19.655], [5.59, 5.6, 19.919], [7.137, 2.173, 18.099], [0.192, 3.823, 23.246], [6.916, 9.056, 17.913], [2.781, 5.575, 22.14], [1.337, 5.576, 23.664], [9.449, 0.327, 21.655], [8.207, 7.336, 17.969], [4.195, 7.32, 21.656], [6.59, 2.069, 23.666], [4.588, 0.397, 19.563], [0.648, 3.458, 18.379], [2.398, 1.851, 16.131], [9.529, 0.145, 19.491], [5.826, 0.597, 17.83], [3.227, 0.19, 18.086], [8.466, 4.225, 17.976], [5.701, 7.104, 17.836], [0.192, 7.322, 23.238], [8.271, 9.04, 19.995], [1.664, 7.323, 21.845], [4.147, 9.071, 23.612], [8.031, 9.072, 22.132], [6.98, 5.637, 18.47], [1.846, 9.235, 16.256], [6.915, 7.322, 21.845], [1.339, 9.07, 23.662], [9.638, 7.37, 19.433], [9.396, 9.074, 23.608], [4.146, 5.576, 23.618], [9.624, 6.089, 14.409], [7.275, 0.853, 14.737], [7.837, 2.283, 16.283], [4.958, 1.47, 14.77], [4.014, 10.314, 15.864], [5.646, 7.102, 15.606], [9.507, 4.176, 15.946], [1.252, 7.215, 15.298], [0.292, 9.024, 19.75], [2.194, 1.222, 13.328], [3.398, 3.048, 14.23], [8.592, 2.085, 19.766], [1.54, 5.302, 16.255], [0.917, 2.681, 11.749], [8.355, 0.058, 17.889], [0.472, 0.553, 15.865], [3.84, 7.321, 14.388]]}, "structure_after_r2SCAN": {"cell_angstrom": [10.5, 10.5, 29.0], "elements": "O O Si O O O O Si Si O O Si O O O Si O O Si Si Si O O Si O O O Si O O Si Si O O O O O Si Si O O O Si Si O O Si O O Si O O O O O O O O O Si O Si Si O O O O Si Si O O Si Hf O O O Hf Hf O O O Hf O Hf O Hf Hf O O Hf Hf O O O O Hf O O O O Hf Hf O Hf Hf O O O O O O O O O Hf Hf Hf Hf O O O O O Hf O O Hf O O O O Hf O O O Hf Hf O O O Hf O O O La O O La Na Na La O O La O O Na O Na O", "tags": "1000101110101100011011011111001100111011010100010001010111100101000010001122121211112122222221222112121221121122111212221221111111121222112212211111111111111111", "positions_angstrom": [[9.374, 2.288, 10.829], [0.514, 7.755, 8.129], [7.578, 5.099, 6.167], [5.448, 2.96, 7.521], [6.041, 8.037, 12.54], [6.96, 9.418, 5.95], [7.911, 8.297, 10.535], [8.477, 3.32, 11.754], [3.383, 0.096, 9.607], [1.35, 4.02, 5.583], [9.88, 0.582, 13.841], [0.034, 3.964, 6.567], [10.06, -0.179, 11.175], [1.157, 9.412, 12.896], [3.249, 5.728, 5.813], [6.077, 6.374, 8.421], [7.47, 6.648, 5.593], [9.52, 6.263, 9.55], [9.092, 0.778, 10.318], [3.808, 7.034, 6.577], [5.682, 3.429, 10.955], [7.953, 2.691, 13.074], [5.039, 7.69, 5.748], [2.475, 10.393, 12.527], [2.298, 4.637, 12.184], [7.582, 0.27, 10.637], [5.685, 1.828, 10.588], [8.175, 6.706, 10.267], [6.71, 7.757, 7.854], [0.316, 5.029, 7.758], [6.169, 0.488, 9.854], [10.091, 9.966, 12.762], [4.504, 6.445, 7.951], [2.979, 3.756, 7.654], [9.683, 4.432, 12.034], [2.503, 0.287, 10.94], [0.667, 6.674, 12.085], [4.164, 3.02, 8.478], [9.87, 5.892, 12.717], [8.716, 8.968, 12.994], [4.05, 3.232, 5.33], [1.74, 6.02, 9.831], [5.555, 2.891, 5.915], [7.616, 8.151, 12.139], [9.461, 0.794, 8.761], [3.743, 1.508, 8.886], [9.966, 0.881, 7.231], [4.869, 9.972, 9.96], [0.534, 10.145, 6.919], [2.902, 4.169, 6.063], [2.411, 9.718, 8.658], [6.644, 6.238, 9.931], [6.595, 4.036, 5.403], [7.276, 3.876, 10.794], [0.008, 2.388, 6.955], [3.815, 9.482, 12.824], [8.365, 6.549, 12.015], [5.104, 3.82, 12.353], [3.373, 7.121, 11.647], [0.559, 6.25, 8.769], [9.084, 4.483, 6.001], [4.303, 7.9, 12.776], [1.488, 8.949, 7.573], [4.674, 3.94, 9.724], [8.576, 0.774, 6.421], [6.12, 1.372, 5.74], [6.996, 5.216, 7.702], [7.029, 0.372, 6.676], [2.106, 6.035, 11.473], [2.605, 8.134, 6.687], [6.599, 0.377, 8.3], [6.583, 7.89, 6.229], [2.592, 2.24, 17.847], [3.576, 9.191, 19.757], [7.139, 5.745, 23.41], [2.22, 0.497, 21.604], [5.034, 4.008, 19.314], [3.331, 9.244, 21.886], [6.201, 2.297, 19.591], [9.997, 3.996, 21.406], [3.725, 4.043, 17.778], [2.329, 5.655, 18.002], [6.649, 9.373, 15.766], [10.147, 4.176, 19.303], [4.697, 2.247, 23.374], [2.269, 9.215, 18.078], [0.745, 0.494, 22.991], [4.75, 0.498, 21.41], [9.946, 2.247, 23.365], [3.334, 2.247, 21.895], [8.581, 5.745, 21.882], [9.944, 5.75, 23.361], [7.141, 9.24, 23.41], [3.616, 2.22, 19.703], [1.888, 2.245, 23.418], [5.996, 0.492, 22.995], [4.748, 3.994, 21.411], [1.141, 0.772, 18.098], [1.003, 7.514, 17.545], [7.467, 3.993, 21.603], [4.895, 7.486, 19.26], [5.994, 7.492, 22.988], [3.499, 7.466, 17.782], [5.995, 3.993, 22.996], [8.583, 2.244, 21.888], [8.816, 5.831, 19.798], [3.593, 5.731, 19.734], [2.218, 3.995, 21.605], [6.46, 4.074, 17.758], [6.074, 9.254, 19.212], [9.995, 7.494, 21.399], [7.467, 0.494, 21.601], [0.824, 5.832, 19.411], [6.118, 5.776, 19.676], [7.629, 2.353, 17.918], [0.742, 3.995, 22.994], [7.376, 9.22, 17.629], [3.331, 5.747, 21.888], [1.887, 5.748, 23.412], [9.999, 0.499, 21.403], [8.708, 7.522, 17.714], [4.745, 7.492, 21.404], [7.14, 2.241, 23.414], [5.098, 0.566, 19.305], [1.178, 3.634, 18.185], [2.815, 2.035, 15.915], [10.018, 0.303, 19.23], [6.34, 0.78, 17.582], [3.718, 0.347, 17.824], [8.973, 4.391, 17.748], [6.202, 7.274, 17.609], [0.742, 7.494, 22.986], [8.794, 9.203, 19.752], [2.214, 7.495, 21.594], [4.698, 9.243, 23.361], [8.581, 9.244, 21.88], [7.496, 5.814, 18.227], [2.224, 9.406, 16.005], [7.465, 7.494, 21.593], [1.889, 9.242, 23.41], [10.138, 7.535, 19.184], [9.946, 9.246, 23.356], [4.696, 5.748, 23.366], [9.869, 6.06, 14.274], [7.59, 1.032, 14.624], [8.276, 2.468, 16.081], [5.286, 1.682, 14.498], [4.331, 10.507, 15.569], [5.783, 7.253, 15.481], [9.698, 4.198, 15.637], [1.536, 7.324, 15.146], [0.8, 9.184, 19.472], [2.446, 1.269, 13.313], [3.719, 3.299, 14.109], [9.108, 2.247, 19.525], [2.096, 5.421, 16.007], [1.088, 2.746, 11.789], [8.861, 0.185, 17.609], [0.88, 0.756, 15.529], [4.013, 7.293, 14.208]]}, "run_times": ["melt and quench of 2 cells with the learned potential PET-MAD, 64 runs (160 atoms): 2,275 to 6,032 s each on 4 vCPUs (AMD EPYC, Intel Xeon).", "r²SCAN relaxation, 125 runs (160 atoms): 146 to 963 s each on 16 vCPUs (AMD EPYC, Intel Xeon).", "HSE06 single point, 4 runs (160 atoms): 442 to 851 s each on 16 vCPUs (AMD EPYC, Intel Xeon)."]}